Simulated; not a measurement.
{"formula": "Ca2CuZn2As3", "space_group": "P6_3/mmc", "property": "orbital make-up of the electronic states", "method": {"name": "r²SCAN, with Löwdin's projections of the states", "program": "our DFT code", "known_error": "In our tests on 61 crystals, our DFT code and VASP agreed within 0.05 eV on a centre and 1 point on a share nine times in ten, but another choice of orbitals often changes a share by 10 to 60% of itself, and typically moves a centre by 0.1 eV, or by 0.3 for an early metal's d and 0.7 for a metal's p."}, "notes": ["Our DFT code projects the states on free atoms' orbitals, made orthogonal by Löwdin's method, and our own script averages over energy, so counts and shares are approximate.", "A shell's centre is the mean energy of the middle 80% of its filled states, over all its element's atoms, and its marks are the means around their 10% and 90% points. Its count includes its share of the bonds, so a formally empty shell has one too.", "In our tests against measurement (in arXiv:1505.05245 and arXiv:2007.11150), r²SCAN put the d states of Zn and Cd 1.6 to 3.2 eV too high.", "Energies are from the valence-band top, and states are counted down to −12 eV, or −17 for Zn 3d, As 4s and As 4p. A shell may have gaps between its marks, so its centre is a mean and needn't be a level. Weight in a distant band can pull a mark far out, and the centre too.", "The shares of the highest filled and the lowest empty state are means over any states that are degenerate with them. Those within 0.3 eV can differ, since a flatter band nearby can outweigh that state.", "The empty d shell of Ca is projected on for the shares, and not for the counts.", "The d shell of Ca is wide enough to take in part of the neighbours' states, so its weight in the filled states can be too high."], "caution": "Some of these results are doubtful; see the notes after them.", "values": {"filled_shells": {"Cu 3d": {"electrons_per_atom": 9.8, "centre_eV": -3.41, "lower_mark_eV": -4.4, "upper_mark_eV": -2.2}, "Zn 3d": {"electrons_per_atom": 10.0, "centre_eV": -8.03, "lower_mark_eV": -8.2, "upper_mark_eV": -7.7}, "As 4s": {"electrons_per_atom": 1.8, "centre_eV": -11.64, "lower_mark_eV": -12.4, "upper_mark_eV": -7.6}, "As 4p": {"electrons_per_atom": 4.8, "centre_eV": -3.38, "lower_mark_eV": -5.9, "upper_mark_eV": -1.5}}, "shares_within_0.3_eV_of_the_valence_band_top_percent": {"As 4p": 61, "Cu 3d": 22, "Ca 3d": 11, "the rest": 5}, "shares_within_0.3_eV_of_the_conduction_band_bottom_percent": {"Ca 3d": 47, "As 4p": 6, "As 4s": 4, "Cu 3d": 1, "the rest": 42}, "shares_of_the_highest_filled_state_percent": {"As 4p": 67, "Cu 3d": 20, "Ca 3d": 7, "Zn 3d": 1, "the rest": 5}, "shares_of_the_lowest_empty_state_percent": {"As 4s": 17, "Ca 3d": 5, "the rest": 77}}, "structure": {"cell": {"a": 4.153, "c": 21.88}, "sites": [["Ca", "4e", 0, 0, 0.1595], ["Cu", "2c", "1/3", "2/3", 0.25], ["Zn", "4f", "1/3", "2/3", 0.542], ["As", "2d", "1/3", "2/3", 0.75], ["As", "4f", "1/3", "2/3", 0.0766]], "relaxed_in": "r²SCAN", "starting_structure": "a calculated one, made by putting other elements into a structure from the Materials Project or the Crystallography Open Database and relaxing it with the learned potential PET-OMat"}, "ground_state": {"method": "r²SCAN", "program": "our DFT code", "energy_above_hull_meV_per_atom": 0, "magnetic_order": "none"}, "notes_on_the_results": {"notes": ["The rest of the states lies in shells that aren't named, such as most elements' outer s, or in no orbital, as between the atoms. At the conduction-band bottom it is so large that the named shells are a poor description. Most metals' empty p shells aren't projected on, so their neighbours' counts and shares take in part of that weight.", "The remaining notes are on the crystal's structure and ground state.", "In r²SCAN, a gap as narrow as this crystal's is often half the real one, or less."]}, "run_times": {"this_property": ["Our DFT code, r²SCAN single point with density of states, 2 runs (16 atoms, 192 k-points, 768-point k-mesh for the density of states): 22 s each on 16 vCPUs (AMD EPYC).", "Of these, the runs added for the analysis of the shells (methods run: r²SCAN) used 5.9 vCPU-minutes.", "Of these, the runs added for the analysis of the band edges (methods run: r²SCAN) used 5.9 vCPU-minutes.", "A calculation may also rest on runs that weren't added for it."]}}